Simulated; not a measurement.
{"formula": "LiCrSi2O6", "space_group": "P2_1/c", "property": "magnetic ground state among collinear orders", "method": {"name": "r²SCAN+U (U = 1 eV on Cr)", "program": "dft", "known_error": "On oxides and halides with a U in our tests, it told rightly whether a magnet has a net moment or is an antiferromagnet in 158 of 184, missed measured ordered moments by 0.3 μB on average, and gave an order to 10 of 11 that really have none. Its competing phases and elements may have used any of our builds. Put on one zero, their energies agreed within 0.13 meV per atom in nine of ten, but about one magnetic run in fifty ended in another state."}, "notes": ["The moments are spins alone, and a site's is that within a sphere whose radius is about 0.4 of its atom's shortest bond.", "In our tests on oxides, the gap in r²SCAN with a U missed measured ones by 0.5 eV on average, and was about as often too wide as too narrow."], "caution": "Some of these results are doubtful; see the notes after them.", "structure": {"cell": {"a": 9.194, "b": 8.604, "c": 5.235, "beta": 102.49}, "sites": [["Li", "4e", 0.2497, 0.008, 0.0176], ["Cr", "4e", 0.2502, 0.6574, 0.0193], ["Si", "4e", 0.05, 0.159, 0.2723], ["Si", "4e", 0.4484, 0.1598, 0.6954], ["O", "4e", 0.1099, 0.2298, 0.0246], ["O", "4e", 0.1177, 0.5119, 0.8083], ["O", "4e", 0.133, 0.6663, 0.2991], ["O", "4e", 0.368, 0.6651, 0.7376], ["O", "4e", 0.3741, 0.5039, 0.2342], ["O", "4e", 0.394, 0.217, 0.3931]], "relaxed_in": "r²SCAN+U (U = 1 eV on Cr)", "starting_structure": "a calculated one from the Materials Project"}, "values": {"magnetic_order": "antiferromagnetic", "kind_of_order_is_decided_in_this_method": true, "net_moment_μB_per_formula_unit": 0.0, "site_moments_μB": {"Cr": [2.39, -2.39]}, "list_of_orders": [{"order": "the ground state's order (spins opposed in all of the Cr–Cr pairs at 3.07 Å, all at 5.30 Å and all at 5.36 Å)", "energy_meV_per_magnetic_atom": -0.7}, {"order": "spins opposed in all of the Cr–Cr pairs at 3.07 Å, none at 5.30 Å and all at 5.36 Å", "energy_meV_per_magnetic_atom": -0.4}, {"order": "spins opposed in half of the Cr–Cr pairs at 3.07 Å, all at 5.30 Å and all at 5.36 Å", "energy_meV_per_magnetic_atom": -0.3}, {"order": "spins opposed in half of the Cr–Cr pairs at 3.07 Å, none at 5.30 Å and all at 5.36 Å", "energy_meV_per_magnetic_atom": -0.3}, {"order": "parallel spins", "energy_meV_per_magnetic_atom": 0}]}, "measured": ["The measured magnetic order is antiferromagnetic, slightly canted, from the magnetic susceptibility, on a single crystal, at low temperature (Jodlauk et al., arXiv:0709.1125, 2007).", "The measured ordered moment of its Cr atoms is 2.06 μB, by neutron diffraction (quoted by Janson et al., arXiv:1402.5054, 2014).", "A real order can be non-collinear, or repeat over a longer distance than any of the few arrangements that are calculated.", "An ordered moment that is measured by neutrons includes the orbital part, and in an antiferromagnet is lowered by zero-point fluctuations of the spins, while a calculated one is the spin within a sphere."], "ground_state": {"method": "r²SCAN+U", "program": "dft", "energy_above_hull_meV_per_atom": 0}, "notes_on_the_results": {"notes": ["By their coarse meshes of k-points, the list's energies can be several meV off.", "Spins are opposed in all of the Cr–Cr pairs at 3.06 Å. The spins form alternating (1 0 −1) layers, 2.5 Å apart.", "This is the lowest state found from 15 collinear starts. The list's distances and energies, per Cr, are from rougher runs with fewer k-points, on the structure relaxed from parallel spins. With the two compared states relaxed and with the full k-points, this state lies 1.4 meV per Cr below parallel spins. The list leaves out further states, from −0.1 up."]}}